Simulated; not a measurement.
{"step": "hfac* + NH3* → Hhfac* + NH2*", "abbreviations": {"Hhfac": "hexafluoroacetylacetone (enol), C5H2O2F6", "hfac": "hexafluoroacetylacetonate, C5HO2F6"}, "face": "Cu(111)", "about": "Part of a network of reactions for the thermal atomic layer deposition of Cu on itself. The slab was cut from the crystal at rev-vdW-DF2's lattice (a = 3.608 Å), and is 6.2 Å thick, with its lowest 50% of atoms held. In rev-vdW-DF2's tests of this slab with Cl, CO and an adatom, a finer k-mesh than the energies' moved an energy of adsorption by up to 0.02 eV (1.4%), a wider cell (where the site was the same) by 0.03 eV (2.2%), and more held layers by 0.04 eV (3.0%), where the percentages are of those energies' mean size.", "method": "Plane-wave PAW DFT in our DFT code. rev-vdW-DF2 made the structures and vibrations, from starts that learned potentials proposed, and r²SCAN+rVV10, optB88-vdW and RPBE are single points on those structures. optB88-vdW is close kin to rev-vdW-DF2, so their agreement shows little, and RPBE has no dispersion, so it binds large fragments too weakly. A star marks what is adsorbed. Each fragment is alone in its cell on a clean face, where a film that grows is crowded and rough. Energies are electronic, with no zero-point energy unless they say so. The slab is Cu100, with its lowest 50 atoms held, in a cell of 1.41 nm² by 25 Å, with a dipole correction. Its k-mesh is 2×2 shifted for structures and 3×3 shifted for energies, which are extrapolated from a Gaussian smearing of 0.2 eV. Each energy had a search for lower electronic states. rev-vdW-DF2's also tested for a magnet, and the other methods have spin only where it found one. Wavenumbers are with the slab held still, so by the reduced mass the stretch of a bond to one of its atoms is too low, by up to about half where that atom is much the lighter. Reactants and products are each at their lowest found, and apart, from runs that aren't among those timed here. Atoms count as bonded within 1.22 times the sum of their covalent radii plus 0.1 Å, and hollows of different stacking aren't told apart.", "search": "The learned potential PET-MAD began 18 scans and 40 guesses with the bonds half made, and refined the lowest, which it also tried at 24 other places. Another learned potential climbed from 32 copies of the lowest tops. DFT tried 3 of the lowest paths, and a lower one may exist. Moves between sites and conformers are taken to be faster than the step. One calculator jumped between all these structures, which is the likely cause of any warning on its trajectory's energy.", "known_errors": ["Against 15 barriers of small molecules on Ru, Rh, Ir and NiAl, derived from measurements (three are those of functionals that match molecular beams, one of them RPBE), the mean absolute error was 0.41 eV (46% of the mean size) in rev-vdW-DF2, 0.50 (55%) in r²SCAN+rVV10, 0.35 (39%) in optB88-vdW and 0.16 (18%) in RPBE. On average rev-vdW-DF2 put the 7 from the gas 0.56 eV (77%) too low, the 5 splittings on the surface 0.29 eV (31%) too low and the 3 recombinations 0.28 eV (22%) too high. In rev-vdW-DF2, 29 differences between them of over 0.2 eV (0.87 on average) were 58% off, and 86% had the right sign. So rev-vdW-DF2 missed our pass mark (0.2 eV and 25%, with differences under 50% off and 85% right in sign). RPBE met it. Trends between faces are barely tested. No measured case had a halogen, a precursor or a large ligand, or was on Mo or a silicide.", "A random 162 steps were searched again on PET-MAD alone, about three times as hard and from another seed. In rev-vdW-DF2 its top was over 0.1 eV lower (about 14% of a typical barrier) in 24, and that much higher in 11. Only 10 of the lower ones were converged saddles that lead to the products, and those were at most 0.5 eV lower.", "As a test of the program alone, VASP made r²SCAN+rVV10 single points on the same structures for 1099 steps of smaller fragments without spin. Its barriers differed from our DFT code's by a mean 0.004 eV (0.6% of their mean size), and by at most 0.03."], "outcome": "The top is a saddle that was converged on DFT's forces, with a negative curvature along its mode. DFT relaxations from its two sides gave the structures before and after it. Those could stop at 0.05 eV/Å, so either may be a shelf and no true minimum.", "top_above_the_reactants_eV": {"rev-vdW-DF2": 0.82, "r²SCAN+rVV10": 1.0, "optB88-vdW": 0.83, "RPBE": 0.69, "range": "0.31 eV, 37% of their mean size (0.18 eV without RPBE)"}, "reaction_energy_eV": {"rev-vdW-DF2": 0.65, "r²SCAN+rVV10": 0.9, "optB88-vdW": 0.67, "RPBE": 0.33, "range": "0.57 eV, 89% of their mean size (0.25 eV without RPBE)", "signs": "agree"}, "rates": {"about": "By transition-state theory, at kT/h over the highest in free energy of the top and the two sides, with no tunnelling, diffusion or count of equivalent paths. Where two fragments meet, a constant is per site, and is to be multiplied by both coverages. The adsorbate's atoms vibrate harmonically on a rigid slab, with imaginary modes and those under 50 cm⁻¹ raised to that, which understates the entropy of what is loosely bound.", "°C": [200, 300, 400], "forward": {"rev-vdW-DF2_zero_point_change_to_the_top_eV": -0.08, "rev-vdW-DF2_prefactor_over_the_top_at_300_°C_per_s": "4.7e+11", "log10_rate_constant_per_s": {"rev-vdW-DF2": [3.8, 5.2, 6.1], "r²SCAN+rVV10": [1.9, 3.6, 4.8], "optB88-vdW": [3.7, 5.1, 6.0], "RPBE": [5.1, 6.3, 7.0], "range": [3.2, 2.7, 2.2], "range_without_RPBE": [1.9, 1.6, 1.3]}}, "backward": {"rev-vdW-DF2_zero_point_change_to_the_top_eV": -0.08, "rev-vdW-DF2_prefactor_over_the_top_at_300_°C_per_s": "4.7e+12", "log10_rate_constant_per_s": {"rev-vdW-DF2": [11.7, 11.9, 12.0], "r²SCAN+rVV10": [12.5, 12.5, 12.6], "optB88-vdW": [11.8, 12.0, 12.1], "RPBE": [9.7, 10.2, 10.6], "range": [2.8, 2.3, 2.0], "range_without_RPBE": [0.8, 0.6, 0.6]}}}, "in_rev-vdW-DF2": {"apart": {"hfac*": "O to 2 Cu (×2)", "NH3*": "N to 1 Cu", "NH2*": "N to 2 Cu", "Hhfac*": "no bond to the slab"}, "along_the_path": {"before": {"eV_against_the_top_on_the_structures_mesh": -1.1, "parting_N15–H18_Å": 1.03, "forming_O1–H18_Å": 2.05, "bonded": "O to 1 Cu (×2); N to 1 Cu"}, "top": {"eV_against_the_top_on_the_structures_mesh": 0.0, "parting_N15–H18_Å": 1.6, "forming_O1–H18_Å": 1.07, "bonded": "O to 1 Cu; N to 2 Cu"}, "after": {"eV_against_the_top_on_the_structures_mesh": -0.18, "parting_N15–H18_Å": 2.93, "forming_O1–H18_Å": 1.03, "bonded": "N to 2 Cu"}}, "at_the_top": {"bonds_to_the_slab_Å": {"O6–Cu(s)": [2.19], "N15–Cu(s)": [2.05, 2.15]}, "own_bonds_Å": {"O1–C2": 1.3, "C2–C3": 1.38, "C3–C5": 1.42, "C5–O6": 1.25, "C5–C7": 1.55, "C7–F8": 1.34, "C7–F9": 1.36, "C7–F10": 1.36, "C2–C11": 1.54, "C11–F12": 1.35, "C11–F13": 1.35, "C11–F14": 1.35}, "bader_charge_e": -0.65, "bader_charges_e": {"O1": -1.13, "C2": 0.71, "C3": -0.01, "C5": 0.91, "O6": -1.12, "C7": 1.74, "F8": -0.64, "F9": -0.62, "F10": -0.63, "C11": 1.77, "F12": -0.63, "F13": -0.62, "F14": -0.63, "N15": -1.14}, "work_function_eV": {"clean": 5.04, "with_it": 4.8}, "d_band_centre_of_the_bonded_atoms_when_clean_eV": -2.45, "largest_move_of_a_slab_atom_Å": 0.12, "wavenumbers_cm-1": "254i 14 24 27 31 34 52 55 81 94 97 132 159 210 233 234 287 302 312 337 410 423 485 503 516 543 557 603 636 685 697 714 731 786 814 899 1043 1064 1075 1101 1121 1123 1139 1157 1214 1281 1452 1486 1518 1592 2057 3129 3322 3419", "structure_Å": "O1 0.00 0.00 2.92; C2 1.01 0.45 3.60; C3 1.48 1.73 3.79; H4 2.31 1.86 4.48; C5 0.98 2.90 3.15; O6 0.10 2.96 2.27; C7 1.65 4.23 3.61; F8 1.05 5.30 3.07; F9 1.61 4.35 4.96; F10 2.96 4.24 3.24; C11 1.76 -0.72 4.26; F12 2.81 -0.31 5.01; F13 0.94 -1.43 5.05; F14 2.24 -1.55 3.30; N15 -2.10 1.04 1.77; H16 -2.32 1.92 2.25; H17 -2.60 0.29 2.27; H18 -0.70 0.65 2.45; Cu(s) 0.33 3.24 0.10; Cu(s) -3.48 1.03 0.12; Cu(s) -0.97 0.99 0.07"}}, "notes": ["Whatever has over nine atoms other than H is in a wider cell than the rest. Each energy is taken against its own cell's clean slab."], "notes_on_the_results": {"doubts": ["The minimum just before the top, with the reactants side by side, lies 0.29 eV below them apart, so the barrier from there is that much higher."]}, "run_times": ["a search for a fragment's poses with the learned potential PET-MAD (114 atoms): 952 s on 16 vCPUs (AMD EPYC).", "a search for a step's saddles with the learned potential PET-MAD (118 atoms): 1,815 s on 16 vCPUs (AMD EPYC).", "rev-vdW-DF2 search for a saddle and its ends in our DFT code, with the learned potential PET-MAD choosing the steps, 2 runs (118 atoms): 1,292 to 1,859 s each on 16 vCPUs (AMD EPYC).", "rev-vdW-DF2 relaxation of a slab in our DFT code (100 atoms): 52 s on 16 vCPUs (AMD EPYC).", "rev-vdW-DF2 single point on a slab in our DFT code, with a search for lower electronic states, 3 runs (100 to 118 atoms): 39 to 812 s each on 16 vCPUs (AMD EPYC, Intel Xeon).", "r²SCAN+rVV10 single point on a slab in our DFT code, with a search for lower electronic states, 2 runs (100 to 118 atoms): 264 to 327 s each on 16 vCPUs (AMD EPYC).", "optB88-vdW single point on a slab in our DFT code, with a search for lower electronic states, 2 runs (100 to 118 atoms): 180 to 194 s each on 16 vCPUs (AMD EPYC, Intel Xeon).", "RPBE single point on a slab in our DFT code, with a search for lower electronic states, 2 runs (100 to 118 atoms): 118 to 127 s each on 16 vCPUs (Intel Xeon).", "searches for saddles and their ends with a learned potential, and not DFT (118 atoms): 37 s on one shared H100.", "rev-vdW-DF2 force constants of an adsorbate by finite differences in our DFT code, 3 runs (118 atoms): 1,858 to 3,006 s each on 16 vCPUs (Intel Xeon)."]}